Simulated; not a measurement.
{"formula": "RbBe2CrF8", "space_group": "R-3", "property": "magnetic ordering temperature, exchange couplings and magnons", "method": {"name": "r²SCAN+U (U = 1 eV on Cr) fit to collinear orders' energies, with a classical Monte Carlo", "program": "The DFT code and UppASD 6.0.2", "known_error": "On oxides and fluorides with a U it was mostly too low, and came within a quarter of the measured ordering temperature for 7 of 9 in our first test but only 1 of 11 in a second, where it gave 0.1 to 2 times the measured one, and it was far too high for a ferromagnetic iodide."}, "notes": ["These values belong to the calculated collinear order, which may well not be the real one, and another order would have others.", "The couplings are from the energies of collinear orders, with the relaxed crystal held. 6 runs were made, in cells of up to 24 atoms. The k-meshes have 36 to 49 points.", "The Curie–Weiss temperature is much rougher than an ordering temperature, and can have the wrong sign where couplings compete.", "A coupling's neighbours are the number of such pairs that an atom of its first site has, on average.", "With the same couplings, quantum spins S would have mean-field and Curie–Weiss temperatures (S + 1)/S times as large as these classical ones.", "With a U the couplings and magnons may still be too strong. Classical spins order too low, which can hide that in the temperature.", "The remaining notes are on the crystal's structure and ground state.", "In our tests on five chlorides and bromides, the gap in r²SCAN with a U was up to 1.5 eV too narrow. We have tested no fluoride, whose gap may be several eV too narrow.", "r²SCAN+U can choose the wrong magnetic order, or give one to a crystal that really has none."], "caution": "Some of these results are doubtful; see the notes after them.", "structure": {"cell": {"a": 4.778, "c": 24.465}, "sites": [["Rb", "3a", 0, 0, 0], ["Be", "6c", 0, 0, 0.236], ["Cr", "3b", 0, 0, 0.5], ["F", "6c", 0, 0, 0.2966], ["F", "18f", 0.0099, 0.3782, 0.8795]], "relaxed_in": "r²SCAN+U (U = 1 eV on Cr)", "starting_structure": "a calculated one from the Alexandria database"}, "values": {"curie_temperature_K": 0.74, "mean_field_temperature_K": 1.5, "curie_weiss_temperature_K": 1.5, "model_keeps_the_order": true, "magnon_bandwidth_meV": 0.39, "mean_spins_with_what_they_induce_μB": {"Cr": 3.0}, "chief_couplings": [{"pair": "Cr–Cr", "distance_Å": 4.78, "neighbours": 6, "J_meV": 0.07}, {"pair": "Cr–Cr", "distance_Å": 8.61, "neighbours": 6, "J_meV": 0.0}]}, "ground_state": {"method": "r²SCAN+U", "program": "dft", "energy_above_hull_meV_per_atom": 6, "magnetic_order": "ferromagnetic", "kind_of_order_is_decided_in_this_method": false}, "notes_on_the_results": {"notes": ["They are fitted to E = −Σ J e·e over pairs of unit vectors, so a positive J favours parallel spins. There are 2 couplings, out to 8.6 Å, which take in those of longer bonds. The fit has no separate term for one bond within that reach, at 8.28 Å, so its coupling is either missing or taken in by others. The fit misses the energies by 0.00 meV per spin, where those energies span 0.26 meV per spin.", "All of one atom's couplings add up to: Cr +0.39 meV.", "In the model this order is stable against every small turn, so no spiral, canting or other order lies lower.", "In one direction its order has next to no stiffness, since its layers or chains are hardly coupled or since couplings cancel, and a lone layer or chain of such spins never quite orders. So the Monte Carlo's figure is only an estimate: the temperature at which the order spreads across the finite sample that was simulated, or across one of its layers. Whether and where the real crystal orders would depend on its anisotropy and on quantum fluctuations, which are left out.", "The magnons are from linear spin-wave theory without anisotropy, and the long waves' energy doesn't go as the square of their wavevector, so no stiffness is given for them.", "The remaining notes are on the crystal's structure and ground state.", "The magnetic order is undecided, since the lowest states are too close to rank with confidence."]}, "run_times": {"this_property": ["r²SCAN+U single point, 6 runs (24 atoms, spin-polarised): from 9 s (36 k-points) to 21 s (40 k-points) on 16 vCPUs, summing to 82 s.", "UppASD, classical Heisenberg Monte Carlo temperature scan with the model's ground state and spin waves (1 spin and 6 couplings per cell, supercells of some thousands of spins): 17 s on 16 vCPUs (Intel Xeon).", "Together these used 26 vCPU-minutes."]}}